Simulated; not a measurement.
{"material": "amorphous SiO₂/largely crystalline HfO₂ with an oxide layer of 50% Dy and 50% Ra", "family": "dipole layers between amorphous silica and largely crystalline hafnia", "design": {"dopant": "Dy", "codopant": "Ra", "share": 50}, "added_cations_1e14_per_cm2": {"Dy": 3.63, "Ra": 3.63}, "method": "Learned potentials made this structure. NEP89 quenched the two films, and PET-MAD relaxed them, and then, with every mass set to 25 u, melted the middle of the stack at 5000 K, held it at 3200 K for 4.5 ps, cooled it to 1400 K in 9 ps and then to 100 K, and relaxed it. r²SCAN in our DFT code at 500 eV (PAW, Γ point, dipole correction) then relaxed it for up to 12 steps, towards 0.12 eV/Å. Atoms tagged 0 stayed where the potentials put them, and those tagged 2 moved as one body. The undoped stacks' and crystalline oxides' values were calculated beforehand in our DFT code, with the same PAW files. A threshold shift is the vacuum step of a blank, which is the same stack with a layer of HfO₂, less this stack's. The learned potential is poor for open 4f shells, so it melted Y in place of Dy, and only the DFT relaxation tells the two apart. There Dy is trivalent, with its 4f electrons held in the core, so their levels are left out of the gap.", "check_against_measurements": "This method missed its check: for six elements, differences between mean shifts were 0.32 V off, where 0.25 was allowed and predicting no change gives 0.44. That supports a large change's direction, and not its size. The other quantities are unchecked. Measured with Dy alone, in other stacks: about −0.25 V from a 1 nm cap, of which an unknown share reached the interface (Van Elshocht et al., Journal of Vacuum Science and Technology B 27, 209, 2009). No measured shift was compared for Ra.", "limits": "There is no silicon channel, gate metal or fixed charge, and the layer was put at the interface by hand. The potentials have no explicit long-range electrostatics. PET-MAD's energies favour large dipoles more than r²SCAN's do, so it probably exaggerates differences between layers. The slab's free faces can set its gap. The melt's height is fixed by an assumed volume for each oxide, which the added thickness mostly repeats.", "note": "This is one small glass. Its step scatters from glass to glass by 0.6 to 1.2 V, depending on the layer, so only the mean of many is a prediction. A state's shares are as our DFT code divides it among the atoms, and another division would give other shares.", "caution": "Some of these results are doubtful; see the notes after them.", "zero_of_the_shifts": "The blank only adds HfO₂ to HfO₂, which should shift nothing, yet its vacuum step lies 0.26 ± 0.05 V from that of the stack with no layer, for an unknown cause. So the zero of these shifts is unsure by about that much, and those from the blank were mostly more negative than the measured ones.", "threshold_shift_of_all_cells_V": {"mean": -0.805, "standard_error": 0.084, "cells": 126, "mean_from_the_stack_with_no_layer": -0.534}, "r2SCAN": {"vacuum_step_hafnia_less_silica_eV": -1.013, "slab_gap_eV": 3.884, "highest_filled_state_shares": {"O": 0.95, "Si": 0.0, "Hf": 0.03, "Ra": 0.01, "Dy": 0.01}, "lowest_empty_state_shares": {"O": 0.6, "Si": 0.05, "Hf": 0.04, "Ra": 0.05, "Dy": 0.27}, "threshold_shift_V": -0.931, "largest_force_left_eV_per_angstrom": 0.047, "dopants": {"Dy": {"effective_coordination_number": 4.79, "oxygen_bond_angstrom": 2.223, "share_of_its_oxygens_on_Si": 0.62, "share_of_its_oxygens_on_Hf": 0.44}, "Ra": {"effective_coordination_number": 6.34, "oxygen_bond_angstrom": 2.818, "share_of_its_oxygens_on_Si": 0.29, "share_of_its_oxygens_on_Hf": 0.71}}, "Si_O_Si_bridges": 43, "oxygens_on_one_Si": 10, "O_O_bonds": 0}, "structure_from_the_learned_potentials": {"cell_angstrom": [10.5, 10.5, 30.0], "elements": "O O O O O Si Si O Si Si Si Si O O O O O O Si O O O Si O Si Si O Si Si O O O O O O Si O O O O Si O O O O Si Si Si O O O Si Si Si O O O O O O O Si O O O Si O O Si Si O O Hf Hf O Hf Hf O Hf O O O O O Hf O O O O Hf O O Hf Hf Hf Hf Hf O Hf O O Hf Hf O O O O O O O O Hf O O Hf O Hf O O O O O Hf O O Hf O O O O O Hf O O O O Hf O Hf O O O Hf O O Ra O O O O O O Dy O Ra Dy Dy O O Ra Ra Dy", "tags": "111000101010110100111100010011000101110011101011010100111101110001110000212121122211121111122121111122212111222222222221211111122122211121121222111111111111111111", "positions_angstrom": [[7.119, 3.84, 12.053], [10.219, 8.145, 8.279], [1.279, 10.197, 15.064], [3.056, 2.138, 5.469], [9.836, 2.84, 7.762], [6.588, 8.017, 8.719], [9.813, 8.814, 11.971], [6.633, 6.939, 7.515], [2.767, 8.192, 9.515], [5.746, 5.693, 7.027], [2.915, 4.505, 12.112], [9.728, 3.36, 6.208], [9.805, 9.472, 10.482], [2.182, 3.57, 11.021], [7.892, 8.933, 8.564], [2.656, 1.095, 11.598], [4.562, 0.267, 6.637], [6.863, 2.815, 7.702], [5.161, 8.482, 11.39], [7.641, 6.354, 13.992], [4.536, 4.508, 11.886], [3.718, 8.136, 10.813], [1.737, 2.535, 6.303], [1.404, 1.349, 7.379], [3.181, 6.99, 6.882], [0.032, 6.98, 9.409], [0.522, 5.616, 8.711], [4.098, 9.515, 7.503], [10.173, 10.235, 14.605], [2.383, 6.034, 12.099], [2.936, 9.624, 8.655], [5.341, 8.984, 8.392], [10.031, 4.957, 6.333], [10.195, 10.008, 12.992], [1.696, 6.51, 6.481], [1.386, 2.132, 11.202], [3.447, 8.983, 15.886], [3.686, 0.162, 13.825], [3.284, 7.019, 8.517], [5.412, 4.876, 8.388], [4.068, 0.723, 12.316], [0.718, 1.662, 9.809], [5.686, 7.802, 12.735], [1.871, 3.975, 7.071], [1.465, 6.144, 14.515], [6.883, 3.196, 6.107], [1.386, 4.471, 14.641], [1.621, 7.029, 13.131], [3.531, 8.483, 6.38], [2.476, 8.352, 13.494], [0.426, 2.668, 5.347], [2.727, 9.537, 14.56], [5.512, 3.273, 8.502], [0.095, 1.511, 8.335], [9.272, 6.627, 10.365], [6.283, 7.681, 10.315], [1.337, 7.732, 10.096], [10.342, 4.119, 14.334], [6.562, 4.777, 5.978], [5.065, 2.026, 12.512], [9.282, 9.043, 15.321], [9.38, 9.392, 8.895], [9.449, 0.382, 8.237], [4.343, 6.039, 6.302], [8.344, 2.953, 5.5], [5.633, 3.31, 11.626], [5.568, 2.862, 10.063], [5.065, 10.117, 11.601], [0.892, 5.282, 7.173], [4.426, 1.811, 6.26], [4.299, 2.592, 7.683], [5.72, 2.302, 5.412], [7.416, 1.886, 24.223], [0.265, 3.154, 20.499], [2.163, 0.742, 24.642], [9.077, 5.722, 19.269], [3.916, 1.893, 24.222], [5.813, 9.614, 20.957], [7.375, 8.18, 20.553], [2.16, 5.996, 24.65], [0.413, 3.146, 22.644], [9.163, 8.436, 24.592], [4.342, 7.048, 18.565], [7.65, 3.668, 15.354], [5.589, 0.464, 19.326], [5.668, 0.742, 24.646], [5.541, 0.271, 17.271], [4.227, 4.282, 18.79], [0.313, 1.666, 19.12], [7.407, 3.007, 20.538], [3.872, 1.634, 19.099], [0.411, 5.671, 22.836], [3.911, 7.146, 24.22], [0.506, 8.064, 20.612], [9.164, 9.804, 23.113], [4.05, 3.134, 20.436], [5.734, 5.62, 19.085], [9.133, 4.396, 20.978], [7.504, 5.589, 15.856], [5.857, 5.41, 16.91], [9.161, 5.994, 24.653], [0.413, 1.889, 24.223], [5.665, 9.807, 23.117], [5.708, 1.889, 20.802], [5.663, 5.998, 24.649], [9.792, 10.104, 17.754], [2.03, 9.457, 20.89], [2.16, 3.807, 20.903], [7.416, 0.421, 22.825], [5.663, 3.184, 24.597], [9.164, 3.181, 24.605], [2.162, 9.81, 23.114], [2.16, 8.437, 24.586], [0.412, 8.397, 22.633], [7.414, 7.143, 24.222], [0.412, 0.424, 22.827], [9.163, 4.553, 23.13], [7.423, 3.144, 22.644], [5.66, 8.438, 24.592], [7.047, 7.951, 16.255], [3.914, 8.398, 22.634], [9.056, 6.083, 17.004], [3.867, 8.081, 20.469], [7.53, 9.436, 18.862], [9.267, 9.569, 20.896], [8.781, 8.372, 17.411], [2.149, 6.955, 20.332], [7.418, 8.393, 22.636], [3.912, 5.67, 22.837], [0.156, 4.48, 18.921], [3.917, 0.424, 22.83], [5.663, 4.558, 23.128], [2.165, 3.184, 24.597], [7.516, 4.368, 18.956], [7.434, 1.586, 18.954], [9.096, 1.892, 20.907], [0.412, 7.145, 24.219], [5.71, 4.404, 20.92], [9.051, 0.457, 19.445], [9.162, 0.737, 24.643], [9.149, 7.006, 20.848], [7.415, 5.67, 22.836], [2.16, 4.557, 23.126], [3.915, 3.146, 22.64], [9.463, 1.172, 14.803], [9.769, 2.888, 16.831], [8.292, 8.379, 12.273], [2.546, 3.919, 13.6], [0.174, 2.288, 12.229], [7.46, 6.985, 18.829], [4.141, 9.455, 19.046], [0.223, 7.546, 12.505], [7.283, 8.469, 14.163], [10.317, 7.614, 18.662], [2.043, 0.097, 17.994], [8.98, 2.829, 13.379], [5.144, 8.632, 17.194], [5.671, 7.031, 20.696], [1.766, 3.904, 16.094], [2.106, 5.923, 17.742], [5.114, 2.781, 16.361], [7.594, 6.322, 11.741]]}, "structure_after_r2SCAN": {"cell_angstrom": [10.5, 10.5, 30.0], "elements": "O O O O O Si Si O Si Si Si Si O O O O O O Si O O O Si O Si Si O Si Si O O O O O O Si O O O O Si O O O O Si Si Si O O O Si Si Si O O O O O O O Si O O O Si O O Si Si O O Hf Hf O Hf Hf O Hf O O O O O Hf O O O O Hf O O Hf Hf Hf Hf Hf O Hf O O Hf Hf O O O O O O O O Hf O O Hf O Hf O O O O O Hf O O Hf O O O O O Hf O O O O Hf O Hf O O O Hf O O Ra O O O O O O Dy O Ra Dy Dy O O Ra Ra Dy", "tags": "111000101010110100111100010011000101110011101011010100111101110001110000212121122211121111122121111122212111222222222221211111122122211121121222111111111111111111", "positions_angstrom": [[7.113, 3.989, 12.02], [10.211, 8.13, 8.245], [1.297, 10.413, 14.954], [3.056, 2.138, 5.469], [9.836, 2.84, 7.762], [6.588, 8.017, 8.719], [9.85, 8.887, 11.937], [6.633, 6.939, 7.515], [2.764, 8.197, 9.513], [5.746, 5.693, 7.027], [2.939, 4.613, 12.027], [9.728, 3.36, 6.208], [9.869, 9.492, 10.426], [2.213, 3.675, 10.93], [7.892, 8.933, 8.564], [2.679, 1.212, 11.547], [4.562, 0.267, 6.637], [6.863, 2.815, 7.702], [5.152, 8.582, 11.363], [7.668, 6.601, 13.951], [4.559, 4.619, 11.781], [3.718, 8.181, 10.804], [1.737, 2.535, 6.303], [1.404, 1.349, 7.379], [3.181, 6.99, 6.882], [0.02, 6.984, 9.403], [0.522, 5.616, 8.711], [4.098, 9.515, 7.503], [10.2, 10.43, 14.484], [2.388, 6.135, 12.042], [2.936, 9.624, 8.655], [5.341, 8.984, 8.392], [10.031, 4.957, 6.333], [10.255, 10.126, 12.885], [1.696, 6.51, 6.481], [1.41, 2.245, 11.161], [3.387, 9.138, 15.84], [3.719, 0.261, 13.758], [3.284, 7.019, 8.517], [5.412, 4.876, 8.388], [4.085, 0.837, 12.263], [0.726, 1.707, 9.793], [5.7, 7.946, 12.714], [1.871, 3.975, 7.071], [1.59, 6.253, 14.49], [6.883, 3.196, 6.107], [1.528, 4.577, 14.608], [1.653, 7.127, 13.102], [3.531, 8.483, 6.38], [2.467, 8.49, 13.423], [0.426, 2.668, 5.347], [2.716, 9.68, 14.492], [5.512, 3.273, 8.502], [0.095, 1.511, 8.335], [9.262, 6.655, 10.355], [6.264, 7.719, 10.31], [1.333, 7.735, 10.07], [10.486, 4.236, 14.315], [6.562, 4.777, 5.978], [5.093, 2.127, 12.48], [9.324, 9.243, 15.21], [9.388, 9.383, 8.872], [9.449, 0.382, 8.237], [4.343, 6.039, 6.302], [8.344, 2.953, 5.5], [5.653, 3.408, 11.598], [5.598, 2.874, 10.054], [5.052, 10.221, 11.507], [0.892, 5.282, 7.173], [4.426, 1.811, 6.26], [4.299, 2.592, 7.683], [5.72, 2.302, 5.412], [7.417, 2.255, 24.105], [0.262, 3.494, 20.387], [2.164, 1.112, 24.524], [9.082, 6.049, 19.142], [3.916, 2.262, 24.104], [5.834, 9.994, 20.845], [7.371, 8.534, 20.439], [2.161, 6.365, 24.532], [0.414, 3.515, 22.526], [9.164, 8.805, 24.474], [4.327, 7.399, 18.459], [7.748, 3.951, 15.238], [5.558, 0.836, 19.201], [5.669, 1.112, 24.528], [5.482, 0.627, 17.152], [4.21, 4.651, 18.678], [0.328, 1.956, 19.096], [7.392, 3.36, 20.421], [3.855, 2.012, 18.98], [0.411, 6.041, 22.717], [3.912, 7.515, 24.102], [0.51, 8.402, 20.497], [9.164, 10.173, 22.995], [4.034, 3.503, 20.314], [5.72, 5.975, 18.957], [9.129, 4.748, 20.87], [7.541, 5.824, 15.802], [5.868, 5.723, 16.806], [9.162, 6.363, 24.535], [0.413, 2.258, 24.105], [5.665, 10.176, 22.999], [5.69, 2.257, 20.69], [5.664, 6.368, 24.531], [9.755, 10.493, 17.604], [2.027, 9.805, 20.762], [2.152, 4.156, 20.799], [7.416, 0.79, 22.707], [5.663, 3.554, 24.479], [9.165, 3.55, 24.487], [2.163, 10.179, 22.996], [2.161, 8.806, 24.468], [0.413, 8.767, 22.515], [7.414, 7.512, 24.104], [0.413, 0.794, 22.709], [9.164, 4.922, 23.012], [7.423, 3.513, 22.526], [5.66, 8.808, 24.474], [7.056, 8.288, 16.176], [3.915, 8.767, 22.516], [9.079, 6.386, 16.927], [3.856, 8.428, 20.346], [7.537, 9.781, 18.752], [9.258, 9.923, 20.794], [8.785, 8.72, 17.314], [2.145, 7.297, 20.226], [7.419, 8.762, 22.518], [3.913, 6.04, 22.719], [0.137, 4.777, 18.8], [3.917, 0.793, 22.712], [5.664, 4.928, 23.009], [2.166, 3.553, 24.479], [7.514, 4.717, 18.846], [7.427, 1.938, 18.848], [9.063, 2.243, 20.813], [0.412, 7.514, 24.101], [5.699, 4.773, 20.804], [9.042, 0.807, 19.349], [9.163, 1.107, 24.525], [9.16, 7.351, 20.726], [7.416, 6.039, 22.718], [2.161, 4.926, 23.008], [3.916, 3.515, 22.522], [9.452, 1.347, 14.653], [9.784, 3.098, 16.78], [8.31, 8.511, 12.195], [2.635, 4.018, 13.518], [0.212, 2.449, 12.186], [7.464, 7.332, 18.726], [4.148, 9.809, 18.945], [0.223, 7.608, 12.504], [7.306, 8.707, 14.094], [10.343, 7.992, 18.544], [2.03, 0.419, 17.874], [9.022, 3.063, 13.353], [5.143, 8.975, 17.104], [5.664, 7.397, 20.586], [1.99, 4.045, 16.045], [2.075, 6.269, 17.613], [4.849, 3.188, 16.353], [7.566, 6.438, 11.768]]}, "notes_on_the_results": {"known_limit": "Where our DFT code holds a lanthanide's 4f shell in the core, it uses pslibrary's PAW files with an added f projector. That projector was set by agreement with VASP, so a repeat in VASP isn't wholly independent. "}, "run_times": ["melt and quench of 2 cells with the learned potential PET-MAD, 64 runs (162 atoms): 3,016 to 5,166 s each on 4 vCPUs (AMD EPYC, Intel Xeon).", "r²SCAN relaxation in our DFT code, 126 runs (162 atoms): 286 to 3,027 s each on 16 vCPUs (AMD EPYC, Intel Xeon).", "HSE06 single point in our DFT code, 4 runs (162 atoms): 567 to 840 s each on 16 vCPUs (AMD EPYC)."]}